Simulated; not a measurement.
{"formula": "Sr2IrPd3Sb4", "space_group": "P-4m2", "property": "Mössbauer parameters", "of": {"nucleus": "193Ir"}, "method": {"name": "r²SCAN", "program": "dft", "known_error": "These runs use's own PAW data, which differ from the ground state's."}, "notes": ["Spin–orbit coupling is left out, which can move the gradients at and beside Ir and Sb. In our tests it moved some heavy elements' by next to nothing, and Bi's in Bi₂Se₃ by over half."], "structure": {"cell": {"a": 4.654, "c": 10.717}, "sites": [["Sr", "2g", 0, 0.5, 0.2434], ["Ir", "1a", 0, 0, 0], ["Pd", "1b", 0.5, 0.5, 0], ["Pd", "2g", 0, 0.5, 0.6316], ["Sb", "1c", 0.5, 0.5, 0.5], ["Sb", "1d", 0, 0, 0.5], ["Sb", "2g", 0, 0.5, 0.8784]], "relaxed_in": "r²SCAN", "starting_structure": "a calculated one from the Alexandria database"}, "values": {"sites": {"Ir": {"isomer_shift_mm_per_s": -0.73, "quadrupole_splitting_mm_per_s": -0.32, "Vzz_1e21_V_per_m2": -2.09, "asymmetry": 0, "Vzz_axis": "along c"}}}, "ground_state": {"method": "r²SCAN", "program": "dft", "energy_above_hull_meV_per_atom": 46, "magnetic_order": "none"}, "notes_on_the_results": {"notes": ["The parameters are for atoms at rest. Velocities are for the γ ray of 73 keV. The splitting has the sign of eQVzz, for the ground level's tabulated quadrupole moment Q of +751 mb (Stone, IAEA, INDC(NDS)-0833, 2021).", "At Ir, a coarser mesh of k-points changes the quadrupole splitting by 0.02 mm/s.", "By Löwdin's projections in the DFT code, Ir's d orbitals hold 8.26 electrons, and dxy + dx²−y² − (dxz + dyz)/2 − dz² is −0.13, with z along the axis of Vzz. These counts move charge from anions to cations, so they compare only between sites with like neighbours, and to about 0.03 electron. A positive imbalance makes Vzz more positive, but uneven p orbitals, which aren't counted, often outweigh it.", "The isomer shift is against Ir metal, from the density at the nucleus by a straight line that is fitted to the measured shifts of 7 sites. So few sites make the known error itself unsure, and five of them are complex ions, which we calculated in salts of our own choice."]}, "run_times": {"this_property": ["r²SCAN single point with electric field gradients (10 atoms, 1,690 k-points): 3.5 min on 4 vCPUs (Intel Xeon).", "r²SCAN single point with electric field gradients on a coarser k-mesh as a check (10 atoms, 784 k-points): 87 s on 4 vCPUs (Intel Xeon).", "r²SCAN single point (10 atoms, 384 k-points): 51 s on 4 vCPUs (AMD EPYC).", "Together these used 23 vCPU-minutes."]}}